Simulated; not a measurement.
{"what": "One Ar atom of 50 eV hits α-cristobalite SiO₂(101) with 2.4 OSiMe₃ and 2.4 OH per nm², along the normal, as an ion from a plasma would", "aimed_at": "a point 0.1 Å from the highest Si atom", "series": "Other records change one of the energy, the projectile, the angle, the aim and the surface.", "method": "Born–Oppenheimer dynamics on r²SCAN forces from plane-wave PAW DFT in VASP, at a cutoff of 400 eV, with the PAW files O_GW_new, Si_GW, H_GW, C_GW_new and Ar_GW, the Γ point, Gaussian smearing of 0.08 eV and no dipole correction. Our script moved the atoms by velocity Verlet, with a varying time step. The slab was relaxed in r²SCAN, to forces of 0.03 eV/Å, and starts at rest, with no thermal or zero-point motion. The Ar arrives as a neutral atom with 50 eV far from the surface, and stands for an ion that has been neutralised on its way in. The atoms at the slab's back are on weak springs, with friction and a mass of at least 16 daltons, so that they take up the shock as a deep solid would. Atoms over 5.1 Å to the side of the first contact have a weaker friction, which takes up what would have spread sideways, unless the projectile has touched them or they're off their sites. Spin-polarised states are tried as atoms come loose. They're also tried every 70 steps while a bond is broken. From 174 fs on, up to 32 more trials come every four steps while a recoil of B, C, N, O, S, Se, Mo or W that has been torn from its bonds has no moment, or has come back with a high spin (when a lower one is tried), and up to 20 of them every ten steps while a bond is broken and there's no spin. A torn recoil counts as loose. If a trial's state is lower, and the atom or group that gains the moment is loose, that gets the difference back as motion, having been pulled back by too high a state. Otherwise the difference is lost. Whatever comes clear of the slab is taken out of the cell, and its energy is corrected for the rest of its way by calculating it and the slab apart. The run ends 60 fs after the last atom had 1 eV or was on its way out, or at a limit of time or steps. It goes on for up to 510 fs after the hardest collision while a halogen, or a projectile heavier than He, is driven in and most of the energy is potential, since it may then rebound. If a bond has changed, an atom other than H is over 2 Å from its place, or the slab has gained or lost an atom, it's then relaxed with its back held, which is a sudden quench.", "surface": "The slab was cut from the bulk crystal, with two sheets of tetrahedra. Its lowest layers are held at the bulk's places, and their cut bonds are capped with H. Its top was annealed with the learned potential PET-MAD-S 1.6, and r²SCAN+rVV10 then chose among several forms. SiMe₃ took the place of H in half of the silanols. The groups are crowded, and this is one of several ways to place them. The cell is Si₃₆C₁₂O₆₄H₄₈, over 163 Å², and 12.1 Å thick. Here only 40 atoms count as its back, and the rest are free.", "known_errors": "This is one trajectory, and no yield or mean. The first collision changes smoothly with the aim and the energy, but what leaves and what damage stays can change wholly with a shift of a few tenths of an Å, as a real surface's vibrations would bring. The surface is undamaged, where one under a plasma is soon disordered. The electrons stay in their ground state, so an ion's neutralisation energy and any heating of the electrons are left out. Along the part of its path that lies no more than 1 Å outside the slab, Lindhard and Scharff's formula puts the projectile's loss to them at 1.0 eV (2% of its energy), which is only a rough guide for so slow an atom, and ignores the slab's gap, which should lessen it. The usual cells' sizes and frictions were tested with the learned potential NEP89 and a ZBL repulsion, on 780 impacts of Ar at 25 to 75 eV on 13 surfaces, against cells of about 800 to 1,500 atoms, which for the amorphous ones were wider but no deeper. The projectile's fate was the same in 97%, and the energy that it kept differed by a mean 0.4% of the impact's. Where either cell lost an atom off its top, both lost as many in about 70%. The counts of broken bonds differed by 28% of their mean. This sort of impact hasn't been checked against measurements.", "doubts": ["Some of these results are doubtful; see the notes after them."], "depths": "Depths count down from the host's top, which is the highest atom of its own elements in the slab at rest, outside any loose molecule, and are negative above that. Bonds are judged by distance.", "first_atoms_near_the_line_of_flight_in_r²SCAN": [{"atom": "H", "depth_Å": -2.24, "off_the_line_by_Å": 0.87, "bonded_to": "1 C", "its_shortest_bond_Å": 1.1, "Bader_charge_e": 0.0}, {"atom": "C", "depth_Å": -1.25, "off_the_line_by_Å": 1.28, "bonded_to": "1 Si and 3 H", "its_shortest_bond_Å": 1.09, "Bader_charge_e": -0.7}, {"atom": "Si", "depth_Å": 0.0, "off_the_line_by_Å": 0.1, "bonded_to": "3 C and 1 O", "its_shortest_bond_Å": 1.66, "Bader_charge_e": 2.91}, {"atom": "C", "depth_Å": -0.27, "off_the_line_by_Å": 1.9, "bonded_to": "1 Si and 3 H", "its_shortest_bond_Å": 1.09, "Bader_charge_e": -0.79}], "the_hardest_collision": {"about": "The step with the greatest force on the projectile, before anything had left. Its potential energy counts from the slab at rest and the projectile far away, and is a single point in each method on r²SCAN's structures.", "fs": 28.8, "depth_Å": -1.23, "nearest_atom": "Si", "distance_Å": 1.42, "r²SCAN_force_eV_per_Å": 63.6, "the_projectile's_kinetic_energy_eV": 11.09, "potential_energy_eV": {"r²SCAN": 23.31, "r²SCAN+rVV10": 23.16, "PBEsol": 22.48, "RPBE": 23.95}, "the_methods'_spread": "1.47 eV, which is 3% of the impact's energy"}, "afterwards": {"about": "The slab was relaxed in r²SCAN to forces of 0.06 eV/Å, which can leave a few tenths of an eV of strain. The lasting energy is that of this slab, and of each atom or group that was taken out, relaxed and at rest, over the untouched slab's and the free projectile's. The other methods' are single points on r²SCAN's structures.", "lasting_energy_eV (negative is downhill)": {"r²SCAN": 6.0, "r²SCAN+rVV10": 6.25, "PBEsol": 6.34, "RPBE": 5.05}, "methods_on_its_sign": "they agree", "starting_places_with_no_like_atom_within_1_Å": "2 Si, 8 C, 1 O and 22 H", "the_furthest_moves_of_over_1_Å": ["H from -2.53 0.31 0.26 to 1.26 -0.49 -1.00", "O from 0.53 0.16 -1.53 to -1.49 -2.62 -0.91", "Si from -0.09 -0.03 0.00 to -0.12 -3.46 -0.52", "H from -3.34 -6.84 1.32 to -5.97 -8.34 0.46", "H from -1.59 1.48 1.20 to 0.71 1.14 -0.57", "H from -4.74 -6.34 2.27 to -4.21 -8.27 0.27", "C from -1.65 0.96 0.24 to 0.56 0.31 -1.28", "H from -0.75 5.12 1.14 to -1.50 2.80 1.81", "H from -3.70 4.30 2.15 to -4.82 2.31 1.53", "H from -1.81 1.71 -0.54 to -0.46 -0.07 -1.15"]}, "starting_structure": {"about": "36 atoms at and beneath the first contact, relaxed in r²SCAN. All places are in Cartesian Å, with x and y from the aim, and z from the host's top. The line of flight crosses x = y = 0 at z = 0.00.", "cell": [[12.857, 0.0, 0.0], [-2.052, 12.692, 0.0], [0.0, 0.0, 26.1]], "r²SCAN_gap_on_these_k-points_eV": 5.93, "atoms": ["H 0.70 0.51 2.24", "H 3.48 -1.95 2.09", "H -3.39 2.68 1.50", "H 2.07 -0.07 1.27", "H -0.99 -1.90 1.28", "C 1.16 0.54 1.25", "H -1.59 1.48 1.20", "C 3.42 -2.53 1.16", "H 1.46 1.58 1.06", "H 2.37 -2.56 0.85", "H -0.51 3.47 0.55", "C -0.91 4.45 0.29", "C -0.55 -1.82 0.27", "H -2.53 0.31 0.26", "C -1.65 0.96 0.24", "H 0.27 -2.54 0.21", "H 4.11 0.62 0.19", "Si -0.09 -0.03 0.00", "Si 4.51 -1.79 -0.15", "H -1.34 -2.12 -0.43", "H -1.81 1.71 -0.54", "H -0.32 4.84 -0.55", "C 4.01 -0.07 -0.66", "H 2.98 -0.01 -1.02", "H 4.67 0.31 -1.45", "O -3.03 3.52 -1.49", "O 0.53 0.16 -1.53", "H 0.25 -2.63 -2.03", "H -3.65 0.47 -2.03", "O -3.25 -0.41 -2.15", "O 0.70 -3.49 -2.16", "Si 0.85 0.64 -3.03", "O 2.21 1.51 -3.12", "O -2.30 -2.36 -3.55", "O -0.36 1.57 -3.59", "O 0.98 -0.66 -3.99"]}, "notes_on_the_results": {"doubts": ["The run reached its limit of steps at 328 fs, while an atom was still fast or loose or might rebound, so more might yet have happened."]}, "run_times": ["r²SCAN relaxation in VASP (160 atoms): 3,285 s on 32 vCPUs (AMD EPYC).", "single points of a free atom or molecule in VASP, in several spin states (r²SCAN), 3 runs (1 to 4 atoms): 32 to 68 s each on 16 vCPUs (AMD EPYC).", "a leg of a r²SCAN trajectory in VASP, 11 runs (161 atoms): 6,211 to 11,763 s each on 32 vCPUs (AMD EPYC, Intel Xeon).", "single points in VASP (r²SCAN, r²SCAN+rVV10, PBEsol, RPBE), 3 runs (152 to 161 atoms): 279 to 341 s each on 32 vCPUs (AMD EPYC, Intel Xeon).", "single points of a free atom or molecule in VASP, in several spin states (r²SCAN, r²SCAN+rVV10, PBEsol, RPBE), 3 runs (1 to 4 atoms): 54 to 191 s each on 16 vCPUs (AMD EPYC).", "r²SCAN relaxation in VASP, after an impact, 2 runs (152 atoms): 1,072 to 3,890 s each on 32 vCPUs (AMD EPYC).", "r²SCAN relaxation in VASP, after an impact, 2 runs (4 atoms): 137 to 143 s each on 4 vCPUs (Intel Xeon).", "r²SCAN single point in VASP, with Bader's charges by critic2 (160 atoms): 438 s on 32 vCPUs (AMD EPYC)."]}